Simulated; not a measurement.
{"formula": "Cs2MoO4", "space_group": "Pnma", "property": "effective masses", "method": {"name": "r²SCAN without spin–orbit coupling or phonons, as the bare bands' conductivity masses, averaged over each edge's carriers at 300 K", "program": "The DFT code and BoltzTraP2 26.3.1"}, "notes": ["A carrier's mass is the harmonic mean over directions.", "The distance to the next band is the least at one k-point, among the states within 0.1 eV of the edge.", "Values are capped at 50 mₑ. A heavier mass is only rough, and the interpolation's noise can make it far too light.", "The remaining notes are on the crystal's structure and ground state.", "In a wide-gap oxide of Ti, V, Nb, Ta, Mo or W, the gap in r²SCAN is typically 0 to 15% below the measured edge of absorption, by our tests."], "caution": "Some of these results are doubtful; see the notes after them.", "structure": {"cell": {"a": 8.543, "b": 6.539, "c": 11.626}, "sites": [["Cs", "4c", 0.0101, 0.25, 0.2058], ["Cs", "4c", 0.3299, 0.25, 0.9152], ["Mo", "4c", 0.2745, 0.25, 0.5785], ["O", "4c", 0.206, 0.25, 0.4344], ["O", "4c", 0.4811, 0.25, 0.5811], ["O", "8d", 0.2028, 0.0281, 0.6482]], "relaxed_in": "r²SCAN", "starting_structure": "a calculated one from the Materials Project"}, "values": {"electron_mass_mₑ": 6.8, "electron_masses_by_direction_mₑ": {"along a": 3.4, "along c": 9.6, "along b": 22}, "electron_density_of_states_mass_mₑ": 9.6, "effective_density_of_conduction_states_at_300_K_per_cm3": 7.5e+20, "conduction_bottom_at": "Γ", "distance_to_the_next_conduction_band_eV": 0.0, "hole_mass_mₑ": 14, "hole_masses_by_direction_mₑ": {"along a": 6.8, "along b": 20, "along c": "over 50"}, "hole_density_of_states_mass_mₑ": 18, "effective_density_of_valence_states_at_300_K_per_cm3": 1.9e+21, "valence_top_at": "Γ", "distance_to_the_next_valence_band_eV": 0.0}, "ground_state": {"method": "r²SCAN", "program": "dft", "energy_above_hull_meV_per_atom": 0, "magnetic_order": "none"}, "notes_on_the_results": {"notes": ["Holes, whose edge lies at Γ: 6.75 mₑ along a, 20.0 along b and 71 along c, with a harmonic mean of 14.1. Their density-of-states mass, with all bands and valleys, is 18.2 mₑ. At the edge's own wavevector, the next band lies 0.05 eV lower. Among the states within 0.1 eV of the edge, that vertical distance falls to zero."], "on_the_method": {"known_error": "We have no test on bands as narrow as its electrons' and holes', whose masses depend strongly on the functional, and whose real carriers often hop as small polarons."}}, "run_times": {"this_property": ["r²SCAN single point with band energies, 5 runs (28 atoms, 18 k-points): from 16 s (bands at 24 k-points) to 2.9 min (bands at 320 k-points) on 16 vCPUs, summing to 5.6 min.", "r²SCAN single point with band energies (28 atoms, 18 k-points, bands at 1 k-point): 20 s on 4 vCPUs (AMD EPYC).", "BoltzTraP2, band interpolation and Boltzmann transport (28 atoms, 26 bands, 186 irreducible k-points): 6 s on 4 vCPUs (AMD EPYC).", "Together these used 91 vCPU-minutes."]}}